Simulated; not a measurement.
{"formula": "KF", "space_group": "Fm-3m", "property": "the optical frequencies, with the atoms that move in each", "method": {"name": "lattice dynamics at Γ, starting from the crystal as relaxed in PBE0", "program": "our DFT code", "run_in": "PBE0", "as_run": ["Our DFT code calculated the vibrations at Γ by perturbation theory in PBE0, for the relaxed crystal."], "in_general": "The harmonic frequencies at the zone centre of the primitive cell are calculated in the ground state's own method and magnetic order, for a metal or an insulator. They leave out the longitudinal shift, anharmonicity and the rest of the zone, so they can't show that a crystal is stable. Against 15 or more crystals' measurements, r²SCAN's and HSE06's highest frequency was typically 2 or 3% off, more if soft. Our DFT code gives the force constants, or VASP the forces on displaced atoms, from which our own scripts take them. The scripts impose the crystal's symmetry and the acoustic sum rule, and find the modes."}, "notes": ["Our DFT code calculated the vibrations at Γ by perturbation theory in PBE0, for the relaxed crystal."], "structure": {"cell": {"a": 5.365}, "sites": [["K", "4a", 0, 0, 0], ["F", "4b", 0.5, 0.5, 0.5]], "relaxed_in": "PBE0", "starting_structure": "a measured one from the Crystallography Open Database"}, "values": {"lowest_optical_vibration_at_Γ_in_cm⁻¹": 175, "highest_vibration_at_Γ_without_the_longitudinal_shift_in_cm⁻¹": 175}, "notes_on_the_results": {"notes": ["Optical vibrations at Γ in cm⁻¹: 175 (×3). Its kinetic energy is 67% F and 33% K. In a polar crystal these are the transverse frequencies.", "Each element's frequency in cm⁻¹, if one of its atoms moved in every primitive cell, all in step, with the other atoms held, as a root mean square over sites and directions: K 100 and F 144. That leaves out the forces between an atom and its own copies, the nearest 3.8 Å away, so an atom that moved alone could be far faster. The root mean square of all the frequencies at Γ, with the three acoustic ones as zero, is 124 cm⁻¹."]}, "run_times": {"this_calculation": ["Our DFT code, PBE0 DFPT Γ-point phonons with their ground state (2 atoms, 6×6×6 k-mesh): 11 s on 16 vCPUs (Intel Xeon)."]}}